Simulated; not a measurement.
{"material": "amorphous Ni₅₀Si₃₂Co₁₈", "nominal_atomic_percent": {"Co": 18.0, "Ni": 50.0, "Si": 32.0}, "how_its_cells_were_made": "The learned potential PET-OMat-S 1.0 cooled 6 melts of about 100 atoms (starting temperature 1800 to 2000 K) at 20 to 58 K/ps, with its pressure corrected to DFT's, to 45% of their starting temperature, and then to 300 K in a few ps. VASP, in r²SCAN at one k-point, with collinear spin from a ferromagnetic start, then relaxed each glass's atoms and volume at 0 K. So fast a quench leaves more disorder than a real glass has, and the composition may really crystallise or unmix.", "cell": "Number 3 of 6. One cell's values scatter about the glass's.", "atoms_in_the_cell": {"Co": 18, "Ni": 50, "Si": 32}, "structure": {"method": "A learned potential's quench, relaxed in r²SCAN by VASP.", "cubic_cell_side_angstrom": 10.322, "positions_angstrom": {"Co": [[2.97, 8.44, 1.46], [3.44, 0.61, 7.27], [8.29, 5.39, 0.4], [7.26, 2.1, 5.02], [3.25, 4.4, 1.74], [5.96, 0.2, 7.87], [5.61, 2.63, 8.96], [4.66, 2.73, 2.84], [6.65, 8.18, 6.64], [2.87, 1.57, 9.46], [3.72, 9.36, 9.36], [1.48, 8.16, 9.79], [4.21, 9.3, 3.43], [8.57, 6.36, 6.05], [1.27, 1.59, 4.49], [9.85, 3.71, 10.3], [6.32, 6.17, 4.89], [1.21, 9.72, 5.97]], "Ni": [[9.42, 2.72, 3.86], [0.8, 3.7, 2.23], [7.06, 3.36, 2.92], [10.27, 7.61, 7.78], [6.9, 9.17, 10.07], [5.37, 7.46, 8.85], [2.48, 8.13, 7.4], [10.08, 9.57, 4.0], [7.83, 8.32, 4.06], [9.49, 9.19, 9.68], [0.73, 7.21, 5.47], [10.31, 6.08, 1.77], [9.5, 3.37, 6.29], [9.78, 0.11, 7.59], [3.93, 6.79, 3.62], [2.49, 5.54, 7.32], [4.47, 6.85, 6.4], [7.69, 10.15, 5.63], [1.57, 7.79, 3.27], [1.92, 5.44, 3.75], [6.57, 9.56, 2.2], [5.76, 4.24, 0.94], [1.98, 10.1, 2.94], [7.83, 1.59, 7.26], [4.18, 0.42, 1.49], [1.19, 1.7, 7.02], [4.39, 6.34, 0.69], [7.91, 7.18, 8.75], [0.23, 9.04, 1.57], [8.37, 7.83, 1.41], [7.99, 1.07, 9.59], [8.8, 2.13, 1.44], [0.98, 3.82, 8.27], [0.29, 1.24, 10.2], [5.25, 0.28, 5.48], [6.32, 5.08, 9.14], [7.91, 5.96, 3.05], [3.66, 4.37, 9.44], [8.96, 4.95, 8.33], [7.18, 3.92, 6.94], [4.79, 4.4, 7.17], [2.31, 1.92, 1.75], [8.23, 0.66, 3.31], [10.01, 5.13, 4.35], [6.39, 1.67, 1.2], [1.4, 5.59, 9.97], [1.59, 3.82, 5.7], [5.57, 3.84, 4.88], [5.99, 7.28, 2.54], [3.67, 2.41, 5.46]], "Si": [[7.9, 9.41, 8.04], [5.65, 8.34, 4.67], [7.92, 4.37, 4.83], [3.59, 5.05, 5.28], [0.2, 1.08, 2.45], [1.78, 3.37, 0.11], [3.01, 3.04, 7.59], [0.26, 5.42, 6.76], [8.53, 10.16, 1.16], [9.58, 1.12, 5.53], [6.57, 6.06, 7.21], [2.23, 6.38, 1.63], [1.52, 10.02, 8.4], [9.73, 7.32, 3.53], [9.26, 8.59, 5.97], [9.01, 4.26, 2.23], [4.57, 8.95, 7.17], [5.02, 8.6, 0.88], [5.61, 2.2, 6.71], [2.56, 3.28, 3.65], [5.3, 0.58, 9.88], [2.82, 8.11, 5.12], [4.27, 2.63, 0.58], [2.0, 10.2, 0.56], [7.56, 3.32, 9.97], [9.55, 2.42, 8.39], [5.9, 0.95, 3.43], [9.84, 6.94, 9.99], [3.07, 0.29, 4.9], [6.61, 6.79, 0.37], [5.33, 5.07, 2.95], [3.2, 6.77, 9.09]]}}, "density": {"method": "The volume that VASP's r²SCAN gave after the learned potential's quench.", "known_error": "Against 31 measured amorphous metals it was 3% high on average, and its root-mean-square error in a change was 9%.", "g_per_cm3": 7.39}}